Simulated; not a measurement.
{"formula": "ScNi5B2", "space_group": "Immm", "property": "plasma frequency and Fermi velocity", "method": {"name": "r²SCAN", "program": "The DFT code and BoltzTraP2 26.3.1", "known_error": "In our tests on 28 metals, its plasma frequencies missed the measured ones by 13% in the median and were mostly too high, most of all in the magnets Fe and FeSn, at 1.7 and 2.6 times the measured."}, "notes": ["BoltzTraP2 interpolated the bands from 381 irreducible k-points. The sums over the Fermi surface are at 300 K, without spin–orbit coupling. The plasma frequency is Drude's, unscreened. All electrons are taken to have one mean free path λ, which isn't calculated. Correlations that make electrons heavier are left out."], "structure": {"cell": {"a": 3.372, "b": 6.043, "c": 8.175}, "sites": [["Sc", "2a", 0, 0, 0], ["Ni", "2d", 0.5, 0, 0.5], ["Ni", "8l", 0, 0.1946, 0.3446], ["B", "4j", 0.5, 0, 0.2558]], "relaxed_in": "r²SCAN", "starting_structure": "a calculated one from the Alexandria database"}, "values": {"plasma_frequency_eV": 4.33, "rms_fermi_velocity_1e5_m_per_s": 3.57, "resistivity_times_mean_free_path_1e-16_ohm_m2": 10.3, "lowest_plasma_frequency_eV": 3.17, "highest_plasma_frequency_eV": 5.15, "resistivity_times_mean_free_path_along_best_axis_1e-16_ohm_m2": 7.81, "resistivity_times_mean_free_path_along_worst_axis_1e-16_ohm_m2": 16.0}, "ground_state": {"method": "r²SCAN", "program": "dft", "energy_above_hull_meV_per_atom": 33, "magnetic_order": "none"}, "notes_on_the_results": {"notes": ["The plasma frequency is 5.15 eV along b, 4.44 along a and 3.17 along c, with a root mean square of 4.33. On their own k-mesh, these sums have 0.59 states per eV and atom at the Fermi level.", "The resistivity times λ is 7.81 × 10⁻¹⁶ Ω m² along b, 9.89 along a and 16.0 along c, with a harmonic mean of 10.3."]}, "run_times": {"this_property": ["r²SCAN single point with band energies (8 atoms, 576 k-points, bands at 154 k-points): 17 s on 4 vCPUs (AMD EPYC).", "r²SCAN single point with band energies, 2 runs (8 atoms, 576 k-points): 9 s (bands at 320 k-points) and 15 s (bands at 381 k-points) on 16 vCPUs (AMD EPYC).", "BoltzTraP2, band interpolation and Boltzmann transport, 2 runs (8 atoms, 6 bands): 6 s (154 irreducible k-points) and 7 s (381 irreducible k-points) on 4 vCPUs (AMD EPYC).", "Together these used 8.4 vCPU-minutes."]}}